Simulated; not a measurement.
{"formula": "Sr2CoIr2", "space_group": "Immm", "property": "relaxed structure and formation energy", "method": {"name": "r²SCAN", "program": "dft", "known_error": "On magnetic metals in our tests, it missed measured formation enthalpies by 0.08 eV per atom and volumes by 2% on average. Its competing phases and elements may have used any of our builds. Put on one zero, their energies agreed within 0.13 meV per atom in nine of ten, but about one magnetic run in fifty ended in another state."}, "notes": ["A learned potential took the relaxation's first steps, and DFT finished it. No distortion of lower symmetry was looked for, except any that an order of spins or orbitals brings, so the crystal may be unstable against one.", "The values with spin–orbit coupling rest on a further run, with no atom moved and the spins started along c. All the others leave it out.", "The hull is built from a list of measured and predicted phases of these elements, in the same method. Most of those were relaxed by a learned potential and then loosely by DFT, which in a few left the potential's cell as it was.", "In our tests the cohesive energies of 22 transition metals missed by 0.4 eV per atom on average, and a compound carries its elements' errors in proportion.", "The states at the Fermi level are averaged over about 0.1 eV.", "Our list of phases has no other structure of this formula, so none was compared.", "r²SCAN puts the magnetic metals Cr, Fe and Co too low in energy beside many of their compounds, so one that has been made can seem unstable, most of all where that element is among its competing phases. In our tests, the formation energies of CoSb, Co₂P, Zr₂Co, HfCo₂, FeGe, FeSi and Cr₃Si lay about 0.1 to 0.2 eV per atom above measured ones, but those of Pt's alloys with Cr or Fe (CrPt₃, FePt, FePt₃ and Fe₃Pt) lay about as far below.", "r²SCAN can give a metal moments that are too large, or that the real one lacks, and can choose the wrong order."], "structure": {"cell": {"a": 4.358, "b": 5.183, "c": 9.811}, "sites": [["Sr", "4i", 0, 0, 0.3053], ["Co", "2b", 0, 0.5, 0.5], ["Ir", "4g", 0, 0.2582, 0]], "relaxed_in": "r²SCAN", "before_relaxation": {"source": "a calculated one from the Alexandria database", "space_group": "Immm", "cell": {"a": 4.394, "b": 5.159, "c": 9.846}, "sites": [["Sr", "4i", 0, 0, 0.3064], ["Co", "2b", 0, 0.5, 0.5], ["Ir", "4g", 0, 0.2554, 0]]}}, "values": {"formation_energy_eV_per_atom": -0.212, "energy_above_hull_meV_per_atom": 77, "cohesive_energy_eV_per_atom": 4.72, "band_gap_eV": 0.0, "states_at_fermi_level_per_eV_per_atom": 0.41, "unenhanced_sommerfeld_coefficient_mJ_per_K2_per_mol_of_atoms": 0.97, "density_g_per_cm3": 9.27, "volume_Å3_per_atom": 22.16, "magnetic_order": "antiferromagnetic", "kind_of_order_is_decided_in_this_method": true, "net_moment_μB_per_formula_unit": 0.0, "formation_energy_with_spin_orbit_eV_per_atom": -0.209, "band_gap_with_spin_orbit_eV": 0.0, "states_at_fermi_level_with_spin_orbit_per_eV_per_atom": 0.38, "dimensions_of_bonding": 3, "is_polar": false, "nearest_neighbours_Å": {"Ir–Ir": 2.51, "Co–Ir": 2.56, "Sr–Ir": 3.16}, "neighbours": {"Sr": "6 Ir (4 at 3.16 and 2 at 3.28 Å), 4 Co (2 at 3.22 and 2 at 3.70 Å) and 4 Sr at 3.56 Å", "Co": "4 Ir at 2.56 Å and 8 Sr (4 at 3.22 and 4 at 3.70 Å) [distorted icosahedron]", "Ir": "2 Ir at 2.51 and 2.68 Å, 2 Co at 2.56 Å and 6 Sr (4 at 3.16 and 2 at 3.28 Å)"}, "lowest_mixture_of_other_formulas": [{"formula": "SrIr", "space_group": "P6_3/mmc", "share_of_atoms": 0.8, "formation_energy_eV_per_atom": -0.361, "structure_is_by_analogy": true}, {"formula": "Co", "share_of_atoms": 0.2}], "energy_above_that_mixture_meV_per_atom": 77}, "notes_on_the_results": {"notes": ["The formation energy is relative to fcc Sr (ferromagnetic in r²SCAN, unlike the real metal; the moments lower that metal by about 8 meV per Sr atom), ferromagnetic fcc Co (lower in r²SCAN than its usual form) and fcc Ir."]}, "run_times": {"relaxation_and_ground_state": ["The learned potential PET-OMat, first guess at the structure, which DFT may not use (5 atoms): 14 s on 4 vCPUs (Intel Xeon).", "r²SCAN single point, 7 runs: from 11 s (5 atoms, 75 k-points, spin-polarised) to 59 s (5 atoms, 864 k-points, spin-polarised) on 4 vCPUs (Intel Xeon), summing to 3.1 min.", "r²SCAN single point, 4 runs (10 atoms, spin-polarised): from 11 s (240 k-points, light settings) to 14 s (432 k-points) on 16 vCPUs (Intel Xeon), summing to 49 s.", "r²SCAN relaxation, 3 runs (spin-polarised): from 10 s (5 atoms, 360 k-points, 6 steps) to 29 s (10 atoms, 432 k-points, 5 steps) on 16 vCPUs (Intel Xeon), summing to 58 s.", "r²SCAN single point with band energies (10 atoms, 432 k-points, bands at 301 k-points, spin-polarised): 38 s on 16 vCPUs (Intel Xeon).", "r²SCAN single point with density of states (10 atoms, 100 k-points, 800-point k-mesh for the density of states, spin-polarised): 13 s on 16 vCPUs (Intel Xeon).", "r²SCAN+SOC single point with density of states (10 atoms, 100 k-points, 800-point k-mesh for the density of states): 1.8 min on 16 vCPUs (Intel Xeon).", "Together these used 85 vCPU-minutes."]}}